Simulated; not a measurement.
{"formula": "Sr6Se5S", "space_group": "C2/m", "property": "core-level binding energy in X-ray photoemission", "of": {"line": "Sr 3d5/2"}, "method": {"name": "HSE06 without the valence electrons' spin–orbit coupling, with a core electron taken out of one atom in a supercell of 36 atoms, and the valence electrons relaxed (ΔSCF)", "program": "dft", "known_error": "In our tests without moments, this calculation in HSE06 put 15 measured lines of elements past Ti too low by 0.4 to 2.8 eV, so only differences between one element's crystals should be set against measurements."}, "notes": ["The hole leaves the supercell charged. The DFT code adds 0.43 eV for its periodic images, with the electrons' permittivity of 4.7 that it gives in r²SCAN.", "Counted from the valence band's top, an energy tells as much of that top as of the atom's charge, and a spectrum that is counted from the Fermi level would lie higher.", "The sites of Sr are numbered as the structure lists them, and a value without a site is the mean over its atoms.", "The energies are the calculation's own, with no measured line to set their scale. In the supercell, the DFT code's search for a lower state of the electrons was off. Satellites, vibrations and surfaces are left out.", "The remaining notes are on the crystal's structure and ground state.", "The gap in r²SCAN+rVV10 is typically 20 to 30% too narrow, by our tests."], "structure": {"cell": {"a": 7.6, "b": 13.162, "c": 7.598, "beta": 109.48}, "sites": [["Sr", "4i", 0.2546, 0, 0.7468], ["Sr", "8j", 0.2464, 0.3361, 0.7473], ["Se", "2a", 0, 0, 0], ["Se", "4g", 0, 0.3324, 0], ["Se", "4h", 0, 0.1666, 0.5], ["S", "2d", 0, 0.5, 0.5]], "relaxed_in": "r²SCAN+rVV10", "starting_structure": "a calculated one from the Alexandria database"}, "values": {"binding_energy_from_the_valence_band_top_eV": 131.11, "binding_energy_from_the_valence_band_top_by_site_eV": {"Sr1": 131.12, "Sr2": 131.1}, "counted_from": "the valence band's top"}, "ground_state": {"method": "r²SCAN+rVV10", "program": "dft", "energy_above_hull_meV_per_atom": 4, "magnetic_order": "none"}, "notes_on_the_results": {"notes": ["The same calculation in plain r²SCAN gives a mean of 132.81 eV. Part of that difference is the core's own, and alike in all of the element's crystals."]}, "run_times": {"this_property": ["HSE06 single point (12 atoms, 3×3×3 k-mesh): 22 s on 16 vCPUs (AMD EPYC).", "r²SCAN DFPT permittivity and Born charges with their ground state (12 atoms, 60 k-points, further k-points of its own for the field's response): 31 s on 16 vCPUs (AMD EPYC).", "pydefect, image-charge correction: 3 s on 4 vCPUs (AMD EPYC).", "HSE06 ΔSCF core-level binding energy from a ground state and a spin-polarised core-hole run, 2 runs (36 atoms, 9 k-points): 28 to 59 min each on 32 vCPUs (AMD EPYC).", "r²SCAN+rVV10 single point (12 atoms, 3×3×3 k-mesh): 9 s on 4 vCPUs (AMD EPYC).", "r²SCAN single point (12 atoms, 3×3×3 k-mesh): 10 s on 4 vCPUs (AMD EPYC).", "r²SCAN ΔSCF core-level binding energy from a ground state and a spin-polarised core-hole run, 2 runs (36 atoms, 9 k-points): 44 to 94 s each on 16 vCPUs (AMD EPYC).", "Together these used 47 vCPU-hours."]}}